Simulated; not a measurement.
{"formula": "ZrB2", "space_group": "P6/mmm", "property": "the elastic constants, and the bulk, shear and Young's moduli, in a hybrid", "method": {"name": "small strains in a hybrid, starting from the crystal as relaxed in B3LYP", "program": "dft", "run_in": "B3LYP", "as_run": ["The DFT code strained the relaxed crystal in B3LYP. Its stresses are corrected for a coarse k-mesh by runs of r²SCAN. r²SCAN has next to no gap there, so that correction is rough. With unscreened exchange a metal's shear constants may be further off."], "in_general": "The crystal is strained slightly along each independent direction, in the hybrid that relaxed it and its own magnetic order. Each cell's atoms are relaxed on a coarse k-mesh, and r²SCAN's change of stress on a fine one corrects for that, except in a magnetic or correlated insulator, or where a strain nearly closes r²SCAN's gap. The moduli are Hill's means at 0 K. The DFT code relaxes the crystal and each strained cell's atoms, and gives the stresses. Our own scripts combine them and fit the constants.", "caveats": ["Those differ slightly, which adds to the error of any difference between the runs, and can by itself fail a check."]}, "caution": "Some of these results are doubtful; see the notes after them.", "values": {"bulk_modulus_in_GPa": 238, "shear_modulus_in_GPa": 231, "Young's_modulus_in_GPa": 523}, "structure": {"cell": {"a": 3.17, "c": 3.581}, "sites": [["Zr", "1a", 0, 0, 0], ["B", "2d", "1/3", "2/3", 0.5]], "relaxed_in": "B3LYP", "starting_structure": "a measured one from the Crystallography Open Database"}, "notes_on_the_results": {"notes": ["The DFT code strained the relaxed crystal in B3LYP. Its stresses are corrected for a coarse k-mesh by runs of r²SCAN. r²SCAN has next to no gap there, so that correction is rough. With unscreened exchange a metal's shear constants may be further off.", "Elastic constants in GPa (atoms relaxed under strains of about 2%, x along a and y in the plane of a and b): C₁₁ = 565, C₁₂ = 60.6, C₁₃ = 114, C₃₃ = 435, C₄₄ = 244.", "A polycrystal, by Hill's mean: bulk modulus 238 GPa, shear modulus 231 GPa, Young's modulus 523 GPa, Poisson's ratio 0.13.", "With 1,210 k-points on the coarse mesh in place of 900, the bulk and shear moduli are 238 and 228 GPa, and single strains' stiffnesses move by up to 2%.", "Held at the hybrid's lattice and not its own, and with its atoms relaxed, r²SCAN gives a bulk modulus of 234 GPa and a shear modulus of 232 GPa."], "on_the_method": {"caveats": ["With 1,210 k-points on the coarse mesh in place of 900, the bulk and shear moduli are 238 and 228 GPa, and single strains' stiffnesses move by up to 2%."]}}, "run_times": {"this_calculation": ["r²SCAN relaxation in a fixed cell for the elastic constants, 5 runs (3 atoms, 11,109 k-points): from 2 s (1 step) to 45 s (3 steps) on 16 vCPUs, summing to 92 s.", "B3LYP relaxation in a fixed cell for the elastic constants, 4 runs (3 atoms, 900 k-points): from 29 s (1 step) to 1.9 min (3 steps) on 16 vCPUs (Intel Xeon), summing to 4.9 min.", "r²SCAN single point for the elastic constants, 8 runs (3 atoms): from 3 s to 6 s (both of those: 900 k-points) on 4 vCPUs (Intel Xeon), summing to 35 s.", "r²SCAN single point for the elastic constants, 2 runs (3 atoms, 11,109 k-points): 5 to 6 s each on 4 vCPUs (Intel Xeon).", "r²SCAN single point for the elastic constants, 2 runs (3 atoms, 11,109 k-points): 6 to 11 s each on 16 vCPUs.", "B3LYP single point for the elastic constants, 4 runs (3 atoms, 1,210 k-points): 31 to 69 s each on 16 vCPUs (AMD EPYC), summing to 3.0 min.", "Together these used 2.6 vCPU-hours."]}}